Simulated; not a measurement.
{"series": "Si3H8* → SiH3SiH2* + SiH3* on tetragonal MoSi₂(112)", "what_changes": "the layer that covers the face", "about": "These values are gathered from the members' own records, and the series may have further members that aren't given here. A pair of members is compared in the methods that have both. The methods disagree on it if two put it in opposite orders, each by more than any stated margin, and it's otherwise too close to tell if one is within that margin. Signs are counted likewise. A percentage is null where the mean size is within the margin. Agreement between methods doesn't show that they're right.", "quantities": [{"quantity": "the top above the free molecule, in eV", "methods_and_checks": ["Plane-wave PAW DFT. rev-vdW-DF2 made the structures and vibrations, from starts that learned potentials proposed, and r²SCAN+rVV10, optB88-vdW and RPBE are single points on those structures. optB88-vdW is close kin to rev-vdW-DF2, so their agreement shows little. RPBE has no dispersion, so it binds large fragments too weakly, to the slab and to each other. A star marks what is adsorbed. Energies are electronic, with no zero-point energy unless they say so. PET-MAD ran with D3 dispersion. A covered cell keeps its whole layer, and no barrier to getting through that is counted. Against 15 barriers of small molecules on Ru, Rh, Ir and NiAl, derived from measurements (three are those of functionals that match molecular beams, one of them RPBE), the mean absolute error was 0.41 eV (46% of the mean size) in rev-vdW-DF2, 0.50 (55%) in r²SCAN+rVV10, 0.35 (39%) in optB88-vdW and 0.16 (18%) in RPBE. On average rev-vdW-DF2 put the 7 from the gas 0.56 eV (77%) too low, the 5 splittings on the surface 0.29 eV (31%) too low and the 3 recombinations 0.28 eV (22%) too high. In rev-vdW-DF2, 29 differences between them of over 0.2 eV (0.87 on average) were 58% off, and 86% had the right sign. So rev-vdW-DF2 missed our pass mark (0.2 eV and 25%, with differences under 50% off and 85% right in sign). RPBE met it. Trends between faces are barely tested. No measured case had a halogen, a precursor or a large ligand, or was on Mo or a silicide. That check is of clean faces. Among spectators only two values were checked, water's binding among O on Ru and CO's barrier to burning among O on Rh (with 0.44 of a layer, against the measured 0.5), and the mean absolute error was 0.18 eV (20% of the mean size) in rev-vdW-DF2, 0.33 (37%) in r²SCAN+rVV10, 0.18 (21%) in optB88-vdW and 0.27 (30%) in RPBE. These are too few for a pass."], "members": [{"member": "none", "rev-vdW-DF2": -0.02, "r²SCAN+rVV10": -0.03, "optB88-vdW": -0.01, "RPBE": 1.03}, {"member": "C6H6*, 3 in the cell, or 1.8 a nm² (C6H6 is benzene, C6H6)", "note": "On the lowest proposed path DFT couldn't converge this step's saddle, so the barrier is only an estimate, which may be too high or too low. Its own record lists doubts.", "r²SCAN+rVV10": 0.3, "optB88-vdW": 0.12, "RPBE": 1.25}, {"member": "(CH3)3CN*, 4 in the cell, or 2.4 a nm²", "note": "On the lowest proposed path DFT couldn't converge this step's saddle, so the barrier is only an estimate, which may be too high or too low. Its own record lists doubts. ", "rev-vdW-DF2": 1.14, "r²SCAN+rVV10": 1.07, "optB88-vdW": 1.04, "RPBE": 2.5}, {"member": "(Cp)*, 6 in the cell, or 3.6 a nm² (Cp is cyclopentadienyl, C5H5)", "note": "Its own record lists doubts. ", "rev-vdW-DF2": 1.24, "r²SCAN+rVV10": 1.28, "optB88-vdW": 1.17, "RPBE": 2.92}, {"member": "N(CH3)2*, 5 in the cell, or 4.0 a nm²", "note": "On the lowest proposed path DFT couldn't converge this step's saddle, so the barrier is only an estimate, which may be too high or too low. Its own record lists doubts.", "rev-vdW-DF2": 1.2, "r²SCAN+rVV10": 1.21, "optB88-vdW": 1.1, "RPBE": 2.81}, {"member": "I*, 7 in the cell, or 5.6 a nm²", "note": "On the lowest proposed path DFT couldn't converge this step's saddle, so the barrier is only an estimate, which may be too high or too low. Its own record lists doubts. ", "r²SCAN+rVV10": 2.25, "optB88-vdW": 2.04, "RPBE": 4.31}, {"member": "Br*, 8 in the cell, or 6.5 a nm²", "note": "Its own record lists doubts. ", "rev-vdW-DF2": 1.35, "r²SCAN+rVV10": 1.36, "optB88-vdW": 1.34, "RPBE": 3.31}, {"member": "Cl*, 10 in the cell, or 8.1 a nm²", "note": "Its own record lists doubts. ", "rev-vdW-DF2": 2.3, "r²SCAN+rVV10": 2.45, "optB88-vdW": 2.48, "RPBE": 4.26}, {"member": "CO*, 12 in the cell, or 9.7 a nm²", "note": "On the lowest proposed path DFT couldn't converge this step's saddle, so the barrier is only an estimate, which may be too high or too low. Its own record lists doubts. ", "rev-vdW-DF2": 2.35, "r²SCAN+rVV10": 2.4, "optB88-vdW": 2.15, "RPBE": 3.39}, {"member": "O*, 15 in the cell, or 12.1 a nm²", "note": "On the lowest proposed path DFT couldn't converge this step's saddle, so the barrier is only an estimate, which may be too high or too low. Its own record lists doubts. ", "rev-vdW-DF2": 0.45, "r²SCAN+rVV10": 0.58, "optB88-vdW": 0.32, "RPBE": 1.74}, {"member": "F*, 18 in the cell, or 14.5 a nm²", "note": "On the lowest proposed path DFT found no saddle, and its products relaxed straight back to the reactants. The path may rise further, so the barrier is a lower bound for it. Its own record lists doubts.", "r²SCAN+rVV10": 2.19, "optB88-vdW": 1.75, "RPBE": 2.79}, {"member": "Si*, 21 in the cell, or 16.9 a nm²", "note": "Its own record lists doubts. ", "rev-vdW-DF2": 0.11, "r²SCAN+rVV10": 0.08, "optB88-vdW": 0.12, "RPBE": 1.27}]}]}